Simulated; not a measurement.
{"formula": "WO3", "space_group": "P2_1/c", "property": "phonon spectrum", "method": {"name": "harmonic phonons by finite displacements in r²SCAN", "program": "The DFT code for the forces and phonopy 4.13 for the interpolation, with our own scripts for the force constants and sums", "known_error": "In our tests of r²SCAN on insulators without moments, the highest optical frequency at Γ, without any longitudinal shift, was typically 1.3% from the measured one (91 crystals) and the entropy at 298 K 1.2% (62), with nine in ten within about 6 and 4%, but one soft polar mode was 30% too low."}, "notes": ["The force constants are from frozen waves at 8 distinct wavevectors, on a superlattice that is at least 14 Å across.", "The LO–TO splitting is from Born charges and ε∞ found by perturbation theory with r²SCAN.", "The sums over the modes are given whether or not the crystal survives to each temperature, and leave out anharmonicity and thermal expansion.", "An instability between the calculated wavevectors could be missed, as could a weak one to a uniform strain.", "The Debye temperature is that of a Debye spectrum with the same mean frequency, and can lie far from the usual one, which rests on the sound waves.", "Wavevectors q are in the reciprocal axes of the conventional cell.", "The values leave out spin–orbit coupling.", "The remaining notes are on the crystal's structure and ground state.", "The gap in r²SCAN is typically 20 to 30% too narrow, by our tests."], "caution": "Some of these results are doubtful; see the notes after them.", "structure": {"cell": {"a": 7.341, "b": 7.554, "c": 10.603, "beta": 133.12}, "sites": [["W", "4e", 0.0331, 0.0301, 0.2807], ["W", "4e", 0.4688, 0.5255, 0.7168], ["O", "4e", 0.0229, 0.2406, 0.7353], ["O", "4e", 0.2134, 0.0106, 0.9951], ["O", "4e", 0.2238, 0.0355, 0.5055], ["O", "4e", 0.2787, 0.5339, 0.2787], ["O", "4e", 0.2801, 0.5336, 0.7807], ["O", "4e", 0.5026, 0.7405, 0.2206]], "relaxed_in": "r²SCAN", "starting_structure": "a measured one from the Crystallography Open Database"}, "values": {"has_imaginary_modes": false, "highest_frequency_cm-1": 1075, "optical_frequencies_at_gamma_cm-1": [36, 37, 38, 58, 66, 67, 75, 80, 83, 93, 94, 109, 115, 134, 134, 170, 171, 176, 190, 191, 192, 195, 198, 212, 215, 222, 231, 232, 238, 250, 270, 270, 271, 274, 274, 277, 281, 284, 296, 308, 308, 316, 321, 324, 325, 326, 333, 336, 341, 344, 347, 353, 354, 358, 360, 369, 371, 372, 378, 390, 401, 409, 423, 431, 436, 442, 442, 456, 458, 546, 572, 578, 598, 692, 698, 707, 711, 732, 757, 784, 788, 792, 797, 812, 863, 868, 988, 1009, 1022, 1042, 1044, 1047, 1075], "frequencies_at_zone_boundary_cm-1": {"q = (0, 1/2, 0)": [34, 34, 39, 39, 52, 52, 99, 99, 108, 108, 121, 121, 127, 127, 142, 142, 150, 150, 165, 165, 168, 168, 191, 191, 203, 203, 212, 212, 216, 216, 238, 238, 249, 249, 258, 258, 275, 275, 285, 285, 288, 288, 307, 307, 311, 311, 317, 317, 332, 332, 339, 339, 343, 343, 348, 348, 357, 357, 398, 398, 401, 401, 408, 408, 412, 412, 434, 434, 441, 441, 449, 449, 564, 564, 586, 586, 734, 734, 741, 741, 783, 783, 796, 796, 821, 821, 842, 842, 993, 993, 1018, 1018, 1033, 1033, 1059, 1059], "q = (0, 0, 1/2)": [35, 35, 39, 39, 52, 52, 94, 94, 106, 106, 117, 117, 124, 124, 131, 131, 148, 148, 162, 162, 165, 165, 192, 192, 193, 193, 198, 198, 221, 221, 225, 225, 248, 248, 257, 257, 272, 272, 279, 279, 283, 283, 297, 297, 304, 304, 314, 314, 340, 340, 347, 347, 350, 350, 363, 363, 370, 370, 377, 377, 401, 401, 406, 406, 413, 413, 420, 420, 441, 441, 457, 457, 560, 560, 588, 588, 700, 700, 713, 713, 744, 744, 808, 808, 843, 843, 845, 845, 1008, 1008, 1019, 1019, 1028, 1028, 1059, 1059], "q = (0, 1/2, 1/2)": [38, 38, 39, 39, 99, 99, 104, 104, 118, 118, 123, 123, 140, 140, 145, 145, 158, 158, 167, 167, 181, 181, 190, 190, 204, 204, 209, 209, 218, 218, 226, 226, 238, 238, 242, 242, 263, 263, 264, 264, 283, 283, 287, 287, 307, 307, 313, 313, 323, 323, 324, 324, 370, 370, 376, 376, 380, 380, 385, 385, 408, 408, 408, 408, 416, 416, 417, 417, 445, 445, 446, 446, 574, 574, 576, 576, 739, 739, 741, 741, 815, 815, 817, 817, 828, 828, 830, 830, 1014, 1014, 1017, 1017, 1039, 1039, 1041, 1041], "q = (1/2, 0, 1/2)": [50, 50, 57, 57, 72, 72, 99, 99, 102, 102, 136, 136, 153, 153, 156, 156, 163, 163, 174, 174, 179, 179, 197, 197, 201, 201, 221, 221, 227, 227, 240, 240, 251, 251, 274, 274, 279, 279, 289, 289, 303, 303, 308, 308, 314, 314, 328, 328, 337, 337, 345, 345, 346, 346, 355, 355, 361, 361, 378, 378, 403, 403, 413, 413, 421, 421, 427, 427, 434, 434, 436, 436, 672, 672, 696, 696, 706, 706, 708, 708, 747, 747, 786, 786, 795, 795, 863, 863, 971, 971, 1026, 1026, 1032, 1032, 1061, 1061], "q = (1/2, 0, 0)": [75, 77, 79, 80, 102, 102, 113, 115, 127, 128, 129, 131, 144, 147, 153, 159, 160, 161, 166, 166, 170, 176, 189, 190, 200, 206, 207, 215, 225, 226, 230, 235, 241, 243, 257, 257, 258, 264, 275, 281, 282, 291, 295, 298, 325, 325, 326, 327, 332, 334, 340, 345, 358, 360, 365, 366, 387, 387, 396, 399, 401, 401, 405, 406, 408, 408, 422, 425, 432, 434, 434, 439, 675, 678, 688, 690, 705, 707, 713, 713, 754, 756, 771, 773, 838, 841, 846, 848, 1009, 1009, 1010, 1011, 1043, 1044, 1044, 1044], "q = (1/2, 1/2, 1/2)": [79, 79, 82, 82, 113, 113, 120, 120, 130, 130, 135, 135, 146, 146, 148, 148, 159, 159, 166, 166, 177, 177, 185, 185, 198, 198, 199, 199, 238, 238, 240, 240, 249, 249, 259, 259, 269, 269, 274, 274, 293, 293, 298, 298, 320, 320, 322, 322, 334, 334, 336, 336, 352, 352, 358, 358, 396, 396, 398, 398, 409, 409, 410, 410, 416, 416, 417, 417, 432, 432, 434, 434, 684, 684, 687, 687, 712, 712, 714, 714, 788, 788, 788, 788, 827, 827, 830, 830, 1004, 1004, 1005, 1005, 1046, 1046, 1046, 1046], "q = (1/2, 1/2, 0)": [98, 98, 103, 103, 111, 111, 114, 114, 125, 125, 131, 131, 136, 136, 147, 147, 162, 162, 170, 170, 184, 184, 189, 189, 209, 209, 211, 211, 219, 219, 238, 238, 239, 239, 248, 248, 250, 250, 257, 257, 272, 272, 283, 283, 298, 298, 303, 303, 368, 368, 370, 370, 375, 375, 379, 379, 385, 385, 393, 393, 396, 396, 403, 403, 416, 416, 419, 419, 430, 430, 435, 435, 689, 689, 693, 693, 701, 701, 705, 705, 814, 814, 816, 816, 825, 825, 827, 827, 1025, 1025, 1026, 1026, 1027, 1027, 1029, 1029]}, "dispersion_cm-1": {"(ζ, 0, 0)": {"ζ = 0": [0, 0, 0, 36, 37, 38, 58, 66, 67, 75, 80, 83, 93, 109, 115, 134, 134, "…", 1022, 1043, 1044, 1047, 1075], "ζ = 1/4*": [44, 65, 71, 72, 76, 82, 88, 93, 97, 104, 105, 114, 120, 123, 142, "…", 1021, 1036, 1043, 1046, 1068], "ζ = 1/2": [75, 77, 79, 80, 102, 103, 113, 115, 127, 128, 129, 131, 144, 147, 153, "…", 1011, 1043, 1043, 1044, 1044]}, "(0, ζ, 0)": {"ζ = 0": [0, 0, 0, 36, 37, 38, 58, 67, 69, 75, 82, 83, 93, 94, 109, 115, 134, "…", 1022, 1042, 1044, 1047, 1075], "ζ = 1/4*": [25, 29, 35, 38, 39, 54, 66, 77, 86, 91, 93, 106, 107, 118, 128, "…", 1023, 1038, 1045, 1048, 1071], "ζ = 1/2": [34, 34, 39, 39, 52, 52, 99, 99, 108, 108, 121, 121, 127, 127, 142, 142, 150, 150, 165, 165, 168, 168, 191, 191, 203, 203, 212, 212, 216, 216, "…", 842, 842, 993, 993, 1018, 1018, 1033, 1033, 1059, 1059]}, "(0, 0, ζ)": {"ζ = 0": [0, 0, 0, 36, 37, 38, 58, 66, 67, 75, 80, 83, 93, 94, 109, 115, 134, "…", 1022, 1043, 1044, 1047, 1075], "ζ = 1/4*": [24, 29, 37, 38, 38, 48, 65, 79, 87, 91, 93, 102, 107, 112, 118, "…", 1018, 1039, 1043, 1047, 1071], "ζ = 1/2": [35, 35, 39, 39, 52, 52, 93, 93, 106, 106, 117, 117, 124, 124, 131, 131, 148, 148, 162, 162, 165, 165, 192, 192, 193, 193, 198, 198, 221, 221, "…", 845, 845, 1008, 1008, 1019, 1019, 1028, 1028, 1059, 1059]}}, "density_of_states": {"bin_width_cm-1": 100, "percent_of_modes": [7, 19, 19, 19, 11, 1, 3, 7, 5, 1, 7]}, "mean_frequency_cm-1": 404, "mean_frequency_by_element_cm-1": {"W": 204, "O": 470}, "debye_temperature_of_the_mean_frequency_K": 774, "widest_gap_cm-1": 88, "branch_groups": [{"branches": 72, "range_cm-1": [0, 458], "kinetic_energy_percent": {"O": 68, "W": 32}}, {"branches": 16, "range_cm-1": [546, 868], "kinetic_energy_percent": {"O": 95}}, {"branches": 8, "range_cm-1": [947, 1075], "kinetic_energy_percent": {"O": 97}}], "zero_point_energy_meV_per_atom": 75.1, "vibrational_free_energy_meV_per_atom": {"50 K": 75, "100 K": 73, "200 K": 64, "298 K": 48, "600 K": -36, "1000 K": -201}, "vibrational_entropy_J_per_K_mol_atoms": {"50 K": 1.4, "100 K": 4.8, "200 K": 12.5, "298 K": 19.0, "600 K": 33.4, "1000 K": 45.3}, "isochoric_heat_capacity_J_per_K_mol_atoms": {"50 K": 2.8, "100 K": 7.7, "200 K": 14.5, "298 K": 18.1, "600 K": 22.5, "1000 K": 24.0}, "isochoric_specific_heat_at_298_K_J_per_g_K": 0.313, "mean_on_site_force_constant_N_per_m": {"W": 746, "O": 281}, "rms_displacement_along_one_axis_at_298_K_Å": null, "rms_displacement_along_one_axis_at_0_K_Å": null, "rms_displacement_by_axis_at_298_K_Å": null}, "measured": ["The measured heat capacity is 18.45 J/(K·mol of atoms), at 298 K (quoted by the CRC Handbook of Chemistry and Physics, 2000).", "The measured standard entropy is 18.98 J/(K·mol of atoms), at 298 K (quoted by the CRC Handbook of Chemistry and Physics, 2000).", "A measured heat capacity is at constant pressure, and so tends to lie above one at constant volume. It also includes any share of the spins and of the conduction electrons.", "A measured entropy includes any share of the spins and of the conduction electrons, and what expansion adds, which a value at a fixed volume leaves out.", "Measured on WO3 (phase not stated): Debye temperature 380 K (1 to 55 K, calorimetric, heat capacity).", "Measured: heat capacity 72.8 J/(mol K) (298 K).", "Measured: heat capacity 73.139 J/(mol K), or 18.285 J/(K·mol of atoms) (single crystal, 298.15 K, calorimetry).", "Measured: heat capacity 73.8 J/(mol K), or 18.4 J/(K·mol of atoms) (298 K).", "Measured: standard entropy 18.14 cal/(mol K), or 18.97 J/(K·mol of atoms) (monoclinic, 298 K).", "Measured: standard entropy 75.9 J/(mol K) (298 K)."], "ground_state": {"method": "r²SCAN", "program": "dft", "energy_above_hull_meV_per_atom": 0, "magnetic_order": "none"}, "notes_on_the_results": {"notes": ["No mode is imaginary at the wavevectors that were calculated. Between them the interpolation dips to 14i cm⁻¹ in a few modes, which is probably its own error. Calculated directly at q = (1/8, 0, −1/4), where it gave 14i, the lowest mode is 22 cm⁻¹.", "The optical frequencies at Γ are without the shift of the longitudinal modes, which takes none above the highest.", "The zone's boundary is listed only where a wave doubles the cell. The softest mode there has 95% of its kinetic energy on W, and moves the atoms mostly along a. W moves furthest.", "The displacements are unsettled and may be far off, and the sums at 50 to 200 K are less sure than the rest, since they rest on the longest waves, which the interpolation makes too soft.", "The dispersion's lines are in the reciprocal axes of the conventional cell, and run from Γ up to the wave that doubles the primitive cell. A point with * is interpolated, which is least sure for the lowest branches, and can make a real mode imaginary. At ζ = 0 the longitudinal modes have their shift for that direction. Here the interpolation may well make the lowest modes too soft. Only the lowest and the highest modes are listed, and … stands for the rest."]}, "run_times": {"this_property": ["r²SCAN single point, 243 runs: from 13 s (32 atoms, 64 k-points) to 6.8 min (256 atoms, 12 k-points) on 16 vCPUs (AMD EPYC), summing to 4.6 h.", "r²SCAN DFPT permittivity and Born charges with their ground state (32 atoms, 36 k-points, 36-point k-mesh for the density and further k-points of its own for the field's response): 2.5 min on 16 vCPUs (AMD EPYC).", "phonopy, phonon spectrum and thermal properties from given force constants (32 atoms): 10 s on 4 vCPUs (AMD EPYC).", "phonopy, phonon density of states from given force constants (32 atoms): 4 s on 4 vCPUs (AMD EPYC).", "phonopy, phonon dispersion from given force constants (32 atoms): 2 s on 4 vCPUs (AMD EPYC).", "Together these used 74 vCPU-hours."]}}